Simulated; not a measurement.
{"formula": "Rb2LiAsO4", "space_group": "Cmc2_1", "property": "spin–orbit splittings at the band edges", "method": {"name": "r²SCAN with spin–orbit coupling", "program": "dft", "known_error": "In our tests on 11 semiconductors with no atom heavier than tellurium, r²SCAN's split-off energies were typically 5% under the measured ones (in Carrier and Wei, arXiv:cond-mat/0403409), while its gaps are usually too narrow, and its spin splittings have had only one test against measurement (Sakano et al., arXiv:1205.3005)."}, "notes": ["The bands, and so the gap, were made self-consistent with spin–orbit coupling, with no atom moved.", "Coordinates of k are in the reciprocal axes of the conventional cell.", "The remaining notes are on the crystal's structure and ground state.", "The gap in r²SCAN is typically 20 to 30% too narrow, by our tests."], "structure": {"cell": {"a": 5.803, "b": 11.713, "c": 7.876}, "sites": [["Rb", "4a", 0, 0.0583, 0], ["Rb", "4a", 0, 0.3962, 0.1483], ["Li", "4a", 0, 0.2039, 0.4192], ["As", "4a", 0, 0.3103, 0.7055], ["O", "4a", 0, 0.1666, 0.6732], ["O", "4a", 0, 0.3665, 0.5062], ["O", "8b", 0.2373, 0.355, 0.8107]], "relaxed_in": "r²SCAN", "starting_structure": "a measured one from the Crystallography Open Database"}, "values": {"r²SCAN_gap_without_the_coupling_eV": 4.58, "r²SCAN_gap_with_the_coupling_eV": 4.58, "valence_top_at": "zone-boundary point k = (0, 1, 0)", "conduction_bottom_at": "Γ", "valence_spin_splitting_meV": 0, "valence_spin_splitting_coefficient_α_eV_Å": "under 0.05", "conduction_spin_splitting_meV": 0, "conduction_spin_splitting_coefficient_α_eV_Å": "under 0.05"}, "ground_state": {"method": "r²SCAN", "program": "dft", "energy_above_hull_meV_per_atom": 0, "magnetic_order": "none"}, "notes_on_the_results": {"notes": ["Without the coupling, neither edge is a threefold level that lies clear of the other bands, so no split-off energy is given.", "Spins at the valence edge: the band's two branches lie within 1 meV of each other. Near the zone-boundary point k = (0, 1, 0) they have no splitting that is linear in k, or one with a coefficient under 0.05 eV Å. The fit gives about 0.005, which is too small to be resolved here.", "Spins at the conduction edge: the band's two branches lie within 1 meV of each other. Near Γ they have no splitting that is linear in k, or one with a coefficient under 0.05 eV Å."]}, "run_times": {"this_property": ["r²SCAN+SOC single point with band energies (16 atoms, 45 k-points, with a search for the band edges over many further k-points): 51 s on 16 vCPUs (AMD EPYC)."]}}